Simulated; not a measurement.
{"formula": "Pd5CuP", "space_group": "P4/mmm", "property": "Bader charges", "method": {"name": "r²SCAN, with Bader's analysis of the density", "program": "our DFT code", "known_error": "In our tests on over 100 crystals, our DFT code's and VASP's mean charges of an element differed by 0.01 e in the median, and by about 0.3 e at most, in perchlorates, where our DFT code's match a calculation with all the electrons."}, "notes": ["Sites are numbered by element in the order of the structure's list, and are given only where an element's atoms differ by 0.05 e or more.", "A Bader charge is not an oxidation state: in a salt it's usually smaller, and in an alloy it also counts how the atoms share the space.", "Our own script averages the atoms' charges, and gives any maximum of the density on a bond between two like atoms of a non-metal or metalloid to those atoms.", "Electrons between the atoms, as in an electride, count as an atom's unless the density has a maximum there."], "values": {"mean_charges_e": {"Pd": -0.09, "Cu": 0.3, "P": 0.13}, "charges_of_unlike_sites_e": {"Pd1": -0.2, "Pd2": -0.06}, "mean_basin_volumes_Å3": {"Pd": 15.6, "Cu": 11.7, "P": 11.9}}, "structure": {"cell": {"a": 3.89, "c": 6.726}, "sites": [["Pd", "1a", 0, 0, 0], ["Pd", "4i", 0, 0.5, 0.2909], ["Cu", "1c", 0.5, 0.5, 0], ["P", "1b", 0, 0, 0.5]], "relaxed_in": "r²SCAN", "starting_structure": "a calculated one, made by putting other elements into a structure from the Materials Project or the Crystallography Open Database and relaxing it with the learned potential PET-OMat"}, "ground_state": {"method": "r²SCAN", "program": "our DFT code", "energy_above_hull_meV_per_atom": 11, "magnetic_order": "none"}, "run_times": {"this_property": ["Our DFT code, r²SCAN single point with Bader charges (7 atoms, 810 k-points): 21 s on 4 vCPUs (AMD EPYC)."]}}